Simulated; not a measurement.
{"formula": "CH5FO4PSc", "space_group": "P2_12_12_1", "property": "lattice thermal conductivity", "of": {"temperature_K": 600}, "method": {"name": "the phonons' Boltzmann equation with three-phonon, four-phonon and isotope scattering, and wave-like tunnelling between branches, on forces from r²SCAN+rVV10", "program": "The DFT code, phono3py 4.13 and FourPhonon 1.3, with our own scripts for the force constants", "known_error": "In our tests near 300 K, some in PBEsol, crystals that were too anharmonic for this method or had imaginary modes came out at 0.3 to 4 times the measured value."}, "notes": ["An element's sites are numbered in the order in which the structure lists them.", "Wavevectors q are in the reciprocal axes of the conventional cell.", "The remaining notes are on the crystal's structure and ground state.", "The gap in r²SCAN+rVV10 is typically 20 to 30% too narrow, by our tests."], "caution": "Some of these results are doubtful; see the notes after them.", "values": {"conductivity_W_per_m_K": null}, "structure": {"cell": {"a": 7.41, "b": 8.061, "c": 8.557}, "sites": [["Sc", "4a", 0.1358, 0.2427, 0.482], ["H", "4a", 0.0311, 0.0176, 0.2425], ["H", "4a", 0.0548, 0.1864, 0.9329], ["H", "4a", 0.1823, 0.3161, 0.0606], ["H", "4a", 0.2131, 0.7789, 0.3965], ["H", "4a", 0.2413, 0.0343, 0.2175], ["C", "4a", 0.1628, 0.2782, 0.9393], ["P", "4a", 0.1098, 0.4554, 0.8235], ["O", "4a", 0.0631, 0.0356, 0.611], ["O", "4a", 0.0733, 0.4036, 0.6549], ["O", "4a", 0.1383, 0.0752, 0.2789], ["O", "4a", 0.2293, 0.4243, 0.3329], ["F", "4a", 0.121, 0.7819, 0.0873]], "relaxed_in": "r²SCAN+rVV10", "starting_structure": "a measured one from the Crystallography Open Database"}, "ground_state": {"method": "r²SCAN+rVV10", "program": "dft", "energy_above_hull_meV_per_atom": 32, "magnetic_order": "none"}, "notes_on_the_results": {"notes": ["The conductivity isn't settled, since the calculation gives its phonons a mean width of 57.6% of their frequencies, counting none as over 100%, which is too wide for the method, whose limit is 8%. That width may be the method's error, since the crystal has stiff bonds, with phonons up to 3662 cm⁻¹, and where such bonds swing, as in a molecular ion, this method can overstate four-phonon scattering. Without four-phonon scattering, whose calculated rates are unsure once they are so high, the mean width would be 5.9%. The fitted force constants give no imaginary phonon.", "The solution itself came to 2.28 W/(m K), as a mean over directions. That and the figures below may be far off, and count as no values. In our tests, crystals that were too anharmonic mostly came out at 0.4 to 0.9 times their measured conductivities, but CuI at 4 times. The force constants were fitted to the forces in 70 randomly displaced supercells, with Born charges found by perturbation theory with r²SCAN.", "By direction, the solution came to 3.13 W/(m K) along a, 1.82 along b and 1.91 along c.", "The heat capacity is 3.05 MJ/(m³ K). In displacements as large as classical thermal motion's, the cubic forces are 23% of the harmonic ones. The strongest bonds set that figure, which says little of a loosely held atom. Over all the modes, most of which carry little heat, the phonons' widths are on average 57.6% of their frequencies, and would be 5.9% without four-phonon scattering. Four-phonon collisions make 59% of the scattering of those that carry the heat.", "Half of the heat is carried by phonons below 45 cm⁻¹, and nine tenths below 365, in a spectrum that reaches 3662 and whose widest gap runs from 1647 to 3033. Half is carried by free paths of over 1.7 nm, in modes that hold 0.28% of the heat capacity. Half is carried by phonons that are faster than 2.6 km/s, and half by those that live longer than 0.63 ps. These medians follow whichever modes still carry the heat, so more scattering can raise them.", "By frequency, in steps of 200 cm⁻¹ from zero, the shares of the heat are 80, 12, 2, 0, 0 and 5%. By branch, counted from the lowest at each wavevector, the first 6 carry 24, 32, 14, 2, 1 and 0%, and the other 150 together 27%.", "These are the 8 modes with the largest shares of the heat on this mesh of 75 wavevectors, each with its number of equivalent wavevectors, its frequency, speed and lifetime, and their joint share: branch 2 at q = (0, 1/5, 0), ×2, 35 cm⁻¹, 3.9 km/s, 2.5 ps, 9.9%; branch 2 at q = (1/5, 0, 0), ×2, 30 cm⁻¹, 3.1 km/s, 3.1 ps, 8.6%; branch 3 at q = (0, 1/5, 0), ×2, 42 cm⁻¹, 4.6 km/s, 1.2 ps, 6.7%; branch 2 at q = (1/5, 1/5, 0), ×4, 45 cm⁻¹, 3.1 km/s, 1.1 ps, 5.5%; branch 1 at q = (0, 1/5, 1/3), ×4, 40 cm⁻¹, 2.8 km/s, 0.96 ps, 5.3%; branch 1 at q = (0, 1/5, 0), ×2, 27 cm⁻¹, 3.0 km/s, 2.0 ps, 4.8%; branch 1 at q = (0, 0, 1/3), ×2, 38 cm⁻¹, 2.4 km/s, 1.4 ps, 4.0%; branch 1 at q = (1/5, 0, 0), ×2, 27 cm⁻¹, 2.7 km/s, 1.7 ps, 3.6%. The modes nearest Γ also stand for the longer waves that the mesh misses, so their shares, and those of the lowest frequencies, depend on the mesh. The four-phonon rates are sampled at random, so the lifetime and share of a mode that is scattered mostly that way can be far off.", "It would be 13% higher without four-phonon scattering, the same with one isotope of each element, and the same by relaxation times. Tunnelling between modes gives 95% of it, or 2.2 W/(m K), which is left out of the shares of the heat above. In grains of 100 nm, whose walls scatter every phonon, it is 2.28 W/(m K), or 100% as much. That includes 2.2 W/(m K) of tunnelling, which was calculated again with the walls' scattering added to the modes' widths. Of the heat in those grains, tunnelling aside, half is carried below 45 cm⁻¹ and nine tenths below 366, and the lowest three branches carry 69%. With tunnelling, the conductivity within such a grain is 3.12 W/(m K) along a, 1.81 along b and 1.91 along c. Tunnelling isn't calculated again for the mean values without four-phonon scattering and with one isotope of each element, but is held at 2.2 W/(m K).", "By the fitted force constants, the lowest optical mode at Γ is 62 cm⁻¹, moving the atoms mostly along a, with 29% of its kinetic energy on O (16% on O1), 19% on C, 18% on P, 14% on F and 14% on Sc; and the lowest mode of the waves that double the cell, at q = (1/2, 0, 0), is 48 cm⁻¹, with 49% of its kinetic energy on O (14% on O2 and 14% on O4), 18% on P, 14% on Sc and 10% on F. A mode can be low because its atoms are heavy, so these shares needn't show which atom is held most loosely.", "At 600 K its phonons are strongly damped. Heat then also shifts their frequencies, which is left out, and can change the value by a third or more. The widths and the four-phonon share may be too high, and the conductivity too low, since the crystal has stiff bonds, with phonons up to 3662 cm⁻¹, and where such bonds swing, as in a molecular ion, this method can overstate four-phonon scattering. Hydrogen's zero-point motion is large, and its effect on the force constants is left out. In our test, r²SCAN gave LiH 1.5 times its measured conductivity, and NaH 3 times a pressed pellet's.", "A separate calculation of its harmonic spectrum, by frozen waves, found no imaginary mode at its own wavevectors."]}, "run_times": {"this_property": ["Drawing of randomly displaced supercells: 9 s on 4 vCPUs (Intel Xeon).", "r²SCAN+rVV10 single point, 74 runs: from 7 s (260 atoms, 1 k-point) to 85 s (260 atoms, 4 k-points) on 16 vCPUs, summing to 35 min.", "r²SCAN DFPT permittivity and Born charges with their ground state (52 atoms, 3×3×3 k-mesh, further k-points of its own for the field's response): 43 s on 16 vCPUs (Intel Xeon).", "phono3py and FourPhonon, phonon Boltzmann transport with three-phonon scattering and randomly sampled four-phonon processes, after a fit of force constants to given forces (52 atoms, 75 three-phonon q-points): 27 min on 16 vCPUs (AMD EPYC).", "Together these used 17 vCPU-hours."]}}